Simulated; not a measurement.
{"formula": "Ga2Te5", "space_group": "I4/m", "property": "phonon spectrum", "method": {"name": "harmonic phonons by finite displacements in r²SCAN+rVV10", "program": "The DFT code for the forces and phonopy 4.13 for the interpolation, with our own scripts for the force constants and sums", "known_error": "In our tests of r²SCAN on insulators without moments, the highest optical frequency at Γ, without any longitudinal shift, was typically 1.3% from the measured one (91 crystals) and the entropy at 298 K 1.2% (62), with nine in ten within about 6 and 4%, but one soft polar mode was 30% too low."}, "notes": ["The force constants are from frozen waves at 4 distinct wavevectors, on a superlattice that is at least 13 Å across.", "The LO–TO splitting is from Born charges and ε∞ found by perturbation theory with r²SCAN.", "The sums over the modes are given whether or not the crystal survives to each temperature, and leave out anharmonicity and thermal expansion.", "An instability between the calculated wavevectors could be missed, as could a weak one to a uniform strain.", "The Debye temperature is that of a Debye spectrum with the same mean frequency, and can lie far from the usual one, which rests on the sound waves.", "The dispersion's lines are in the reciprocal axes of the conventional cell, and run from Γ up to the wave that doubles the primitive cell. A point with * is interpolated, which is least sure for the lowest branches, and can make a real mode imaginary. At ζ = 0 the longitudinal modes have their shift for that direction.", "Wavevectors q are in the reciprocal axes of the conventional cell.", "The values leave out spin–orbit coupling.", "The remaining notes are on the crystal's structure and ground state.", "Without spin–orbit coupling, a narrow gap in r²SCAN+rVV10 of a compound of Sb, Te, Hg or Tl can be too wide as well as too narrow."], "caution": "The crystal's structure or ground state is in some doubt; see the notes after the results.", "structure": {"cell": {"a": 8.004, "c": 6.862}, "sites": [["Ga", "4d", 0, 0.5, 0.25], ["Te", "2a", 0, 0, 0], ["Te", "8h", 0.1855, 0.3303, 0]], "relaxed_in": "r²SCAN+rVV10", "starting_structure": "a calculated one from the Materials Project"}, "values": {"has_imaginary_modes": false, "highest_frequency_cm-1": 242, "optical_frequencies_at_gamma_cm-1": [67, 67, 72, 72, 90, 93, 97, 101, 101, 116, 117, 140, 175, 175, 195, 198, 198, 235], "frequencies_at_zone_boundary_cm-1": {"q = (1/2, 0, 1/2)": [35, 42, 55, 56, 60, 69, 74, 75, 90, 99, 102, 107, 110, 133, 134, 176, 178, 202, 209, 216, 222], "q = (1/2, 1/2, 0)": [38, 39, 47, 53, 59, 63, 66, 87, 92, 105, 107, 115, 117, 124, 141, 177, 178, 193, 206, 214, 230], "q = (0, 0, 1)": [46, 46, 57, 57, 60, 60, 60, 81, 91, 102, 104, 104, 116, 125, 144, 174, 174, 195, 209, 209, 242]}, "dispersion_cm-1": {"(ζ, 0, 0)": {"ζ = 0": [0, 0, 0, 67, 67, 72, 73, 90, 93, 97, 101, 116, 117, 126, 140, 175, 175, 195, 198, 210, 235], "ζ = 1/4*": [19, 22, 29, 62, 65, 68, 68, 90, 93, 101, 101, 114, 118, 127, 141, 175, 177, 195, 200, 212, 234], "ζ = 1/2*": [33, 39, 45, 56, 57, 60, 68, 88, 94, 99, 106, 110, 121, 124, 141, 173, 178, 194, 204, 214, 234], "ζ = 3/4*": [42, 47, 51, 56, 58, 58, 65, 84, 94, 100, 105, 108, 119, 123, 143, 174, 176, 195, 207, 211, 239], "ζ = 1": [46, 46, 57, 57, 60, 60, 60, 81, 91, 102, 104, 104, 116, 125, 144, 174, 174, 195, 209, 209, 242]}, "(ζ, ζ, 0)": {"ζ = 0": [0, 0, 0, 67, 67, 72, 73, 90, 93, 97, 101, 116, 117, 126, 140, 175, 175, 195, 198, 210, 235], "ζ = 1/8*": [14, 15, 21, 65, 66, 68, 70, 90, 92, 99, 103, 117, 118, 125, 140, 175, 176, 195, 200, 211, 235], "ζ = 1/4*": [26, 28, 37, 61, 62, 64, 65, 90, 91, 102, 106, 118, 118, 123, 141, 176, 177, 194, 202, 212, 233], "ζ = 3/8*": [34, 37, 45, 57, 60, 61, 65, 88, 92, 105, 106, 117, 117, 123, 141, 176, 177, 194, 205, 213, 231], "ζ = 1/2": [38, 39, 47, 53, 59, 63, 66, 87, 92, 105, 107, 115, 117, 124, 141, 177, 178, 193, 206, 214, 230]}, "(0, 0, ζ)": {"ζ = 0": [0, 0, 0, 67, 67, 72, 72, 92, 93, 97, 101, 101, 116, 117, 140, 175, 175, 198, 198, 217, 235], "ζ = 1/4*": [22, 22, 38, 63, 63, 73, 73, 88, 92, 99, 99, 99, 101, 131, 137, 175, 175, 200, 200, 220, 231], "ζ = 1/2*": [35, 35, 58, 58, 67, 71, 73, 73, 93, 94, 99, 99, 104, 132, 139, 175, 175, 203, 203, 219, 228], "ζ = 3/4*": [41, 41, 56, 56, 60, 67, 67, 79, 92, 99, 102, 102, 111, 128, 143, 175, 175, 203, 207, 207, 238], "ζ = 1": [46, 46, 57, 57, 60, 60, 60, 81, 91, 102, 104, 104, 116, 125, 144, 174, 174, 195, 209, 209, 242]}}, "density_of_states": {"bin_width_cm-1": 20, "percent_of_modes": [0, 5, 15, 14, 11, 17, 8, 2, 10, 2, 12, 5, 0]}, "mean_frequency_cm-1": 116, "mean_frequency_by_element_cm-1": {"Ga": 159, "Te": 99}, "debye_temperature_of_the_mean_frequency_K": 223, "widest_gap_cm-1": 29, "branch_groups": [{"branches": 15, "range_cm-1": [0, 144], "kinetic_energy_percent": {"Te": 88, "Ga": 12}}, {"branches": 2, "range_cm-1": [173, 179], "kinetic_energy_percent": {"Ga": 65, "Te": 35}}, {"branches": 4, "range_cm-1": [193, 242], "kinetic_energy_percent": {"Ga": 71, "Te": 29}}], "zero_point_energy_meV_per_atom": 21.6, "vibrational_free_energy_meV_per_atom": {"50 K": 20, "100 K": 13, "200 K": -15, "298 K": -55, "600 K": -220, "1000 K": -500}, "vibrational_entropy_J_per_K_mol_atoms": {"50 K": 7.9, "100 K": 19.0, "200 K": 34.0, "298 K": 43.5, "600 K": 60.6, "1000 K": 73.3}, "isochoric_heat_capacity_J_per_K_mol_atoms": {"50 K": 12.1, "100 K": 19.4, "200 K": 23.2, "298 K": 24.1, "600 K": 24.7, "1000 K": 24.9}, "isochoric_specific_heat_at_298_K_J_per_g_K": 0.217, "mean_on_site_force_constant_N_per_m": {"Ga": 122, "Te": 92}, "rms_displacement_along_one_axis_at_298_K_Å": {"Ga": 0.114, "Te": 0.113}, "rms_displacement_along_one_axis_at_0_K_Å": {"Ga": 0.046, "Te": 0.041}, "rms_displacement_by_axis_at_298_K_Å": {"Ga": {"c": 0.095, "perpendicular to c": 0.122}, "Te": {"c": 0.109, "perpendicular to c": 0.115}}}, "ground_state": {"method": "r²SCAN+rVV10", "program": "dft", "energy_above_hull_meV_per_atom": 0, "magnetic_order": "none"}, "notes_on_the_results": {"notes": ["The optical frequencies at Γ are without the shift of the longitudinal modes, which takes none above the highest.", "The zone's boundary is listed only where a wave doubles the cell. The softest mode there has 90% of its kinetic energy on Te, and moves the atoms mostly perpendicular to c. Te moves furthest.", "The remaining notes are on the crystal's structure and ground state.", "Only estimates put some other structures of this formula higher, so one may still be lower. They rest on stored DFT results in the DFT code's r²SCAN, shifted by a fit to the scale of the DFT code's r²SCAN+rVV10. Only the shift depends on structures that a learned potential relaxed."]}, "run_times": {"this_property": ["r²SCAN+rVV10 single point, 9 runs (7 atoms, 128 k-points): 17 to 34 s each on 4 vCPUs (AMD EPYC), summing to 4.3 min.", "r²SCAN+rVV10 single point, 23 runs (14 atoms, 64 k-points): 15 to 23 s each on 16 vCPUs (AMD EPYC), summing to 7.0 min.", "r²SCAN DFPT permittivity and Born charges with their ground state (7 atoms, 96 k-points, 7×7×7 k-mesh for the density and further k-points of its own for the field's response): 41 s on 16 vCPUs (AMD EPYC).", "phonopy, phonon spectrum and thermal properties from given force constants (7 atoms): 3 s on 4 vCPUs (AMD EPYC).", "phonopy, phonon density of states from given force constants (7 atoms): 2 s on 4 vCPUs (Intel Xeon).", "phonopy, phonon dispersion from given force constants (7 atoms): 1 s on 4 vCPUs (Intel Xeon).", "Together these used 2.4 vCPU-hours."]}}